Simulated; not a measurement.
{"step": "H2* + F* → HF* + H*", "face": "Rh(111)", "about": "Part of a network of reactions for the thermal atomic layer deposition of Rh on itself. The slab was cut from the crystal at rev-vdW-DF2's lattice (a = 3.811 Å), and is 6.6 Å thick, with its lowest 50% of atoms held. In rev-vdW-DF2's tests of this slab with Cl, CO and an adatom, a finer k-mesh than the energies' moved an energy of adsorption by up to 0.01 eV (0.6%), a wider cell (where the site was the same) by 0.04 eV (2.1%), and more held layers by 0.06 eV (3.0%), where the percentages are of those energies' mean size. The clean slab has no moment in rev-vdW-DF2, but r²SCAN+rVV10 has a magnetic state that is 3 meV an atom lower, which isn't used.", "method": "Plane-wave PAW DFT in our DFT code. rev-vdW-DF2 made the structures and vibrations, from starts that learned potentials proposed, and r²SCAN+rVV10, optB88-vdW and RPBE are single points on those structures. optB88-vdW is close kin to rev-vdW-DF2, so their agreement shows little, and RPBE has no dispersion, so it binds large fragments too weakly. A star marks what is adsorbed. Each fragment is alone in its cell on a clean face, where a film that grows is crowded and rough. Energies are electronic, with no zero-point energy unless they say so. The slab is Rh64, with its lowest 32 atoms held, in a cell of 1.01 nm² by 22.5 Å, with a dipole correction. Its k-mesh is 2×2 shifted for structures and 3×3 shifted for energies, which are extrapolated from a Gaussian smearing of 0.2 eV. Each energy had a search for lower electronic states. rev-vdW-DF2's also tested for a magnet, and the other methods have spin only where it found one. Wavenumbers are with the slab held still, so by the reduced mass the stretch of a bond to one of its atoms is too low, by up to about half where that atom is much the lighter. Reactants and products are each at their lowest found, and apart, from runs that aren't among those timed here. For a metal complex that any cycle doses, a whole silane, H2, O2, O3 and N2O, that is only among the forms in which it lands from the gas. Atoms count as bonded within 1.22 times the sum of their covalent radii plus 0.1 Å, and hollows of different stacking aren't told apart.", "search": "The learned potential PET-MAD began 18 scans and 40 guesses with the bonds half made, and refined the lowest, which it also tried at 24 other places. Another learned potential climbed from 32 copies of the lowest tops. DFT tried 2 of the lowest paths, and a lower one may exist. Moves between sites and conformers are taken to be faster than the step. One calculator jumped between all these structures, which is the likely cause of any warning on its trajectory's energy.", "known_errors": ["Against 15 barriers of small molecules on Ru, Rh, Ir and NiAl, derived from measurements (three are those of functionals that match molecular beams, one of them RPBE), the mean absolute error was 0.41 eV (46% of the mean size) in rev-vdW-DF2, 0.50 (55%) in r²SCAN+rVV10, 0.35 (39%) in optB88-vdW and 0.16 (18%) in RPBE. On average rev-vdW-DF2 put the 7 from the gas 0.56 eV (77%) too low, the 5 splittings on the surface 0.29 eV (31%) too low and the 3 recombinations 0.28 eV (22%) too high. In rev-vdW-DF2, 29 differences between them of over 0.2 eV (0.87 on average) were 58% off, and 86% had the right sign. So rev-vdW-DF2 missed our pass mark (0.2 eV and 25%, with differences under 50% off and 85% right in sign). RPBE met it. Trends between faces are barely tested. No measured case had a halogen, a precursor or a large ligand, or was on Mo or a silicide.", "A random 162 steps were searched again on PET-MAD alone, about three times as hard and from another seed. In rev-vdW-DF2 its top was over 0.1 eV lower (about 14% of a typical barrier) in 24, and that much higher in 11. Only 10 of the lower ones were converged saddles that lead to the products, and those were at most 0.5 eV lower.", "As a test of the program alone, VASP made r²SCAN+rVV10 single points on the same structures for 1099 steps of smaller fragments without spin. Its barriers differed from our DFT code's by a mean 0.004 eV (0.6% of their mean size), and by at most 0.03."], "outcome": "The top is a saddle that was converged on DFT's forces, with a negative curvature along its mode. DFT relaxations from its two sides gave the structures before and after it. Those could stop at 0.05 eV/Å, so either may be a shelf and no true minimum.", "top_above_the_reactants_eV": {"rev-vdW-DF2": 0.19, "r²SCAN+rVV10": 0.32, "optB88-vdW": 0.19, "RPBE": 0.12, "range": "0.20 eV, 98% of their mean size (0.13 eV without RPBE)"}, "reaction_energy_eV": {"rev-vdW-DF2": -0.36, "r²SCAN+rVV10": -0.15, "optB88-vdW": -0.33, "RPBE": -0.66, "range": "0.51 eV, 136% of their mean size (0.21 eV without RPBE)", "signs": "agree"}, "rates": {"about": "By transition-state theory, at kT/h over the highest in free energy of the top and the two sides, with no tunnelling, diffusion or count of equivalent paths. Where two fragments meet, a constant is per site, and is to be multiplied by both coverages. The adsorbate's atoms vibrate harmonically on a rigid slab, with imaginary modes and those under 50 cm⁻¹ raised to that, which understates the entropy of what is loosely bound.", "°C": [200, 300, 400], "forward": {"rev-vdW-DF2_zero_point_change_to_the_top_eV": -0.01, "rev-vdW-DF2_prefactor_over_the_top_at_300_°C_per_s": "1.1e+12", "log10_rate_constant_per_s": {"rev-vdW-DF2": [10.2, 10.5, 10.7], "r²SCAN+rVV10": [8.8, 9.3, 9.7], "optB88-vdW": [10.2, 10.5, 10.7], "RPBE": [10.9, 11.1, 11.2], "range": [2.1, 1.8, 1.5], "range_without_RPBE": [1.4, 1.2, 1.0]}}, "backward": {"rev-vdW-DF2_zero_point_change_to_the_top_eV": -0.05, "rev-vdW-DF2_prefactor_over_the_top_at_300_°C_per_s": "1.9e+11", "log10_rate_constant_per_s": {"rev-vdW-DF2": [6.1, 6.9, 7.6], "r²SCAN+rVV10": [6.8, 7.6, 8.1], "optB88-vdW": [6.4, 7.2, 7.8], "RPBE": [3.7, 4.9, 5.9], "range": [3.1, 2.7, 2.2], "range_without_RPBE": [0.7, 0.7, 0.5]}}}, "in_rev-vdW-DF2": {"apart": {"H2*": "H to 1 Rh (×2)", "F*": "F to 3 Rh", "HF*": "no bond to the slab", "H*": "H to 3 Rh"}, "along_the_path": {"before": {"eV_against_the_top_on_the_structures_mesh": -0.12, "parting_H1–H2_Å": 0.9, "forming_H2–F3_Å": 2.29, "bonded": "H to 1 Rh (×2); F to 1 Rh"}, "top": {"eV_against_the_top_on_the_structures_mesh": 0.0, "parting_H1–H2_Å": 1.0, "forming_H2–F3_Å": 1.39, "bonded": "H to 1 Rh (×2); F to 1 Rh"}, "after": {"eV_against_the_top_on_the_structures_mesh": -0.35, "parting_H1–H2_Å": 1.65, "forming_H2–F3_Å": 0.96, "bonded": "H to 1 Rh"}}, "at_the_top": {"bonds_to_the_slab_Å": {"H1–Rh(s)": [1.67], "H2–Rh(s)": [1.87], "F3–Rh(s)": [2.08]}, "own_bonds_Å": {"H1–H2": 1.0}, "bader_charge_e": -0.44, "bader_charges_e": {"H1": -0.13, "H2": 0.32, "F3": -0.63}, "work_function_eV": {"clean": 5.43, "with_it": 5.66}, "d_band_centre_of_the_bonded_atoms_when_clean_eV": -1.77, "largest_move_of_a_slab_atom_Å": 0.1, "wavenumbers_cm-1": "626i 75 205 342 411 783 834 1313 1863", "structure_Å": "H1 0.00 0.00 1.77; H2 -0.52 0.85 1.73; F3 -1.20 2.01 2.08; Rh(s) -0.03 0.07 0.10; Rh(s) -1.40 2.43 0.05"}}, "run_times": ["a search for a fragment's poses with the learned potential PET-MAD (66 atoms): 152 s on 16 vCPUs (AMD EPYC).", "a search for a step's saddles with the learned potential PET-MAD (67 atoms): 1,382 s on 16 vCPUs (AMD EPYC).", "rev-vdW-DF2 search for a saddle and its ends in our DFT code, with the learned potential PET-MAD choosing the steps (67 atoms): 726 s on 16 vCPUs (AMD EPYC).", "rev-vdW-DF2 relaxation of a slab in our DFT code (64 atoms): 27 s on 16 vCPUs (AMD EPYC).", "rev-vdW-DF2 single point on a slab in our DFT code, with a search for lower electronic states, 3 runs (64 to 67 atoms): 21 to 360 s each on 16 vCPUs (AMD EPYC).", "r²SCAN+rVV10 single point on a slab in our DFT code, with a search for lower electronic states, 2 runs (64 to 67 atoms): 103 to 166 s each on 16 vCPUs (AMD EPYC).", "optB88-vdW single point on a slab in our DFT code, with a search for lower electronic states, 2 runs (64 to 67 atoms): 43 to 56 s each on 16 vCPUs (AMD EPYC).", "RPBE single point on a slab in our DFT code, with a search for lower electronic states, 2 runs (64 to 67 atoms): 26 to 50 s each on 16 vCPUs (AMD EPYC).", "searches for saddles and their ends with a learned potential, and not DFT (67 atoms): 5 s on one shared H100.", "rev-vdW-DF2 force constants of an adsorbate by finite differences in our DFT code (67 atoms): 215 s on 16 vCPUs (AMD EPYC)."]}